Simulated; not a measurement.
{"formula": "C8H12Cl4N4S2Zn", "space_group": "P-1", "property": "orbital make-up of the electronic states", "method": {"name": "r²SCAN+rVV10, with Löwdin's projections of the states", "program": "our DFT code", "known_error": "In our tests on 61 crystals, our DFT code and VASP agreed within 0.05 eV on a centre and 1 point on a share nine times in ten, but another choice of orbitals often changes a share by 10 to 60% of itself, and typically moves a centre by 0.1 eV, or by 0.3 for an early metal's d and 0.7 for a metal's p."}, "notes": ["Our DFT code projects the states on free atoms' orbitals, made orthogonal by Löwdin's method, and our own script averages over energy, so counts and shares are approximate.", "A shell's centre is the mean energy of the middle 80% of its filled states, over all its element's atoms, and its marks are the means around their 10% and 90% points. Its count includes its share of the bonds, so a formally empty shell has one too.", "In our tests against measurement (in arXiv:1505.05245 and arXiv:2007.11150), r²SCAN put the d states of Zn and Cd 1.6 to 3.2 eV too high.", "Energies are from the valence-band top, and states are counted down to −12 eV, or −17 for Zn 3d. A shell may have gaps between its marks, so its centre is a mean and needn't be a level. Weight in a distant band can pull a mark far out, and the centre too.", "The shares of the highest filled and the lowest empty state are means over any states that are degenerate with them. Those within 0.3 eV can differ, since a flatter band nearby can outweigh that state.", "The rest of the states lies in shells that aren't named, such as most elements' outer s, or in no orbital, as between the atoms. Most metals' empty p shells aren't projected on, so their neighbours' counts and shares take in part of that weight.", "The remaining notes are on the crystal's structure and ground state.", "In a crystal of molecules, the gap in r²SCAN+rVV10 was typically 35 to 45% narrower than by G₀W₀ in our tests."], "caution": "Some of these results are doubtful; see the notes after them.", "structure": {"cell": {"a": 8.863, "b": 9.463, "c": 11.675, "alpha": 66.02, "beta": 89.13, "gamma": 61.8}, "sites": [["Zn", "2i", 0.2229, 0.1308, 0.2425], ["C", "2i", 0.1179, 0.2724, 0.7925], ["C", "2i", 0.1287, 0.6427, 0.3666], ["C", "2i", 0.1777, 0.6094, 0.2659], ["C", "2i", 0.2381, 0.6237, 0.4726], ["C", "2i", 0.3374, 0.788, 0.0473], ["C", "2i", 0.3556, 0.5267, 0.2467], ["C", "2i", 0.3664, 0.7175, 0.6961], ["C", "2i", 0.4228, 0.6006, 0.1511], ["N", "2i", 0.0372, 0.6605, 0.176], ["N", "2i", 0.2303, 0.8809, 0.6293], ["N", "2i", 0.27, 0.2159, 0.8614], ["N", "2i", 0.4764, 0.3483, 0.3329], ["H", "2i", 0.0552, 0.6332, 0.0992], ["H", "2i", 0.1232, 0.9177, 0.6685], ["H", "2i", 0.1781, 0.7488, 0.481], ["H", "2i", 0.1985, 0.8601, 0.0468], ["H", "2i", 0.2539, 0.5167, 0.5652], ["H", "2i", 0.2362, 0.9785, 0.5515], ["H", "2i", 0.2733, 0.2461, 0.936], ["H", "2i", 0.3516, 0.7925, 0.9531], ["H", "2i", 0.376, 0.1788, 0.8214], ["H", "2i", 0.3665, 0.5957, 0.4515], ["H", "2i", 0.3946, 0.8609, 0.0622], ["H", "2i", 0.4465, 0.2749, 0.4113], ["S", "2i", 0.0967, 0.2678, 0.6479], ["S", "2i", 0.3598, 0.5579, 0.8338], ["Cl", "2i", 0.0221, 0.0924, 0.1643], ["Cl", "2i", 0.1202, 0.2472, 0.3807], ["Cl", "2i", 0.2698, 0.3323, 0.0823], ["Cl", "2i", 0.4816, 0.8661, 0.345]], "relaxed_in": "r²SCAN+rVV10", "starting_structure": "a measured one from the Crystallography Open Database"}, "values": {"filled_shells": {"Zn 3d": {"electrons_per_atom": 10.0, "centre_eV": -5.6, "lower_mark_eV": -5.7, "upper_mark_eV": -4.2}, "C 2p": {"electrons_per_atom": 2.6, "centre_eV": -5.68, "lower_mark_eV": -9.8, "upper_mark_eV": -1.8}, "N 2p": {"electrons_per_atom": 3.8, "centre_eV": -6.73, "lower_mark_eV": -10.7, "upper_mark_eV": -1.6}, "H 1s": {"electrons_per_atom": 0.5, "centre_eV": -6.61, "lower_mark_eV": -10.4, "upper_mark_eV": -3.5}, "S 3p": {"electrons_per_atom": 3.7, "centre_eV": -4.02, "lower_mark_eV": -8.0, "upper_mark_eV": -1.7}, "Cl 3p": {"electrons_per_atom": 5.7, "centre_eV": -1.99, "lower_mark_eV": -4.0, "upper_mark_eV": -1.3}}, "shares_within_0.3_eV_of_the_valence_band_top_percent": {"C 2p": 52, "N 2p": 26, "S 3p": 13, "H 1s": 4, "Cl 3p": 3, "the rest": 2}, "shares_within_0.3_eV_of_the_conduction_band_bottom_percent": {"C 2p": 57, "S 3p": 17, "N 2p": 9, "H 1s": 5, "the rest": 10}, "shares_of_the_highest_filled_state_percent": {"C 2p": 49, "N 2p": 27, "S 3p": 15, "Cl 3p": 3, "H 1s": 3, "the rest": 2}, "shares_of_the_lowest_empty_state_percent": {"C 2p": 54, "S 3p": 18, "N 2p": 9, "H 1s": 6, "the rest": 12}}, "ground_state": {"method": "r²SCAN+rVV10", "program": "our DFT code", "energy_above_hull_meV_per_atom": 169, "magnetic_order": "none"}, "notes_on_the_results": {"notes": ["What a shell has below the lowest energy that is counted, as in the 2s bands of N, O and F, is left out, so its count can be short. That limit may run through a band here, so the marks and centres of N 2p and H 1s may depend on it."]}, "run_times": {"this_property": ["Our DFT code, r²SCAN+rVV10 single point with density of states (62 atoms, 36 k-points, 336-point k-mesh for the density of states): 5.2 min on 16 vCPUs (Intel Xeon)."]}}